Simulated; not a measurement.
{"step": "SiCl4* → SiCl3* + Cl*", "covered_by": "Rh*, 32 in the cell, or 20.2 a nm²", "face": "MnP-type RhSi(011)", "about": "Part of a network of reactions for the thermal atomic layer deposition of RhSi on itself. The slab was cut from the crystal at rev-vdW-DF2's lattice (a = 5.570, b = 3.107, c = 6.393 Å), and is 7.0 Å thick, with its lowest 50% of atoms held and Si outermost. In rev-vdW-DF2 it had the lowest surface energy of 38 endings of 9 low-index faces that aren't polar, each in its smallest cell, at chemical potentials midway between those of the film's equilibria with its two neighbouring solids. In rev-vdW-DF2's tests of this slab with Cl, CO and an adatom, a finer k-mesh than the energies' moved an energy of adsorption by up to 0.02 eV (1.2%), and more held layers by 0.05 eV (3.8%), where the percentages are of those energies' mean size. The film is taken to be this form of the crystal, though it may grow in another, or be amorphous.", "method": "Plane-wave PAW DFT in our DFT code. rev-vdW-DF2 made the structures and vibrations, from starts that learned potentials proposed, and r²SCAN+rVV10, optB88-vdW and RPBE are single points on those structures. optB88-vdW is close kin to rev-vdW-DF2, so their agreement shows little. RPBE has no dispersion, so it binds large fragments too weakly, to the slab and to each other. A star marks what is adsorbed. Energies are electronic, with no zero-point energy unless they say so. PET-MAD ran with D3 dispersion. The slab is Rh48Si48, with its lowest 48 atoms held, in a cell of 1.58 nm² by 27.5 Å, with a dipole correction. Its k-mesh is 2×2 shifted for structures and 2×2 shifted for energies, which are extrapolated from a Gaussian smearing of 0.2 eV. Each energy had a search for lower electronic states. rev-vdW-DF2's also tested for a magnet, and the other methods have spin only where it found one. In a bond or a structure the slab's atoms are marked (s) and the layer's (l), and z is from the slab's highest atom under the layer alone. Atoms count as bonded within 1.22 times the sum of their covalent radii plus 0.1 Å, and hollows of different stacking aren't told apart. Wavenumbers are with the slab held still, so by the reduced mass the stretch of a bond to one of its atoms is too low, by up to about half where that atom is much the lighter. The layer is held still too, so the stretch of a heavy atom's bond to one of its light atoms can be several times too low. The layer serves as the surface. Its atoms stay near their places in the lowest arrangement found in which all touch the slab, and none of the slab's moves by over about 1.8 Å. Each energy is taken against that layer alone. Whatever the equation names is added to the whole layer. Whether such a layer would form, or last at a process's temperature, isn't tested here. Each reactant and product is at its lowest found, in a cell of its own with the whole layer. But SiCl4* was sought by landing the free molecule, so a lower form may lie behind a barrier. A path may pass through such a form, and the values still count from the given one.", "the_layer_alone_in_rev-vdW-DF2": {"copies_by_their_bonds": {"Rh to 4 Rh and 2 Si": 8, "Rh to 1 Rh and 2 Si": 8, "Rh to 1 Si": 8, "Rh to 1 Rh and 1 Si": 8}, "contacts_of_bonding_length_between_copies": {"Rh–Rh": 96}, "it_rebuilds_the_face": "It moves atoms of the slab by up to about 0.8 Å."}, "search": "The learned potential PET-MAD began 18 scans and 40 guesses with the bonds half made, and refined the lowest. DFT tried 3 of its lowest paths, and a lower one may exist. Moves between sites are taken to be faster than the step.", "known_errors": ["Against 15 barriers of small molecules on Ru, Rh, Ir and NiAl, derived from measurements (three are those of functionals that match molecular beams, one of them RPBE), the mean absolute error was 0.41 eV (46% of the mean size) in rev-vdW-DF2, 0.50 (55%) in r²SCAN+rVV10, 0.35 (39%) in optB88-vdW and 0.16 (18%) in RPBE. On average rev-vdW-DF2 put the 7 from the gas 0.56 eV (77%) too low, the 5 splittings on the surface 0.29 eV (31%) too low and the 3 recombinations 0.28 eV (22%) too high. In rev-vdW-DF2, 29 differences between them of over 0.2 eV (0.87 on average) were 58% off, and 86% had the right sign. So rev-vdW-DF2 missed our pass mark (0.2 eV and 25%, with differences under 50% off and 85% right in sign). RPBE met it. Trends between faces are barely tested. No measured case had a halogen, a precursor or a large ligand, or was on Mo or a silicide.", "That check is of clean faces. Among spectators only two values were checked, water's binding among O on Ru and CO's barrier to burning among O on Rh (with 0.44 of a layer, against the measured 0.5), and the mean absolute error was 0.18 eV (20% of the mean size) in rev-vdW-DF2, 0.33 (37%) in r²SCAN+rVV10, 0.18 (21%) in optB88-vdW and 0.27 (30%) in RPBE. These are too few for a pass.", "A lower arrangement may exist. A fragment that is no step's reactant has seldom had such a start.", "Of 161 random states and tops on covered faces, a search twice as long from another seed found one lower by over 0.1 eV for 29 (18%), by 1.12 eV at most, and only a higher one for 25. It found one for 1 of the 2 that had none.", "In 14 random cases with no spin in the narrower cells, VASP's r²SCAN+rVV10 gave the saddles' heights over their two ends within 0.008 eV of this program's on average (1.0% of their mean size), and 0.04 eV at worst."], "outcome": "The top is a saddle that was converged on DFT's forces, with a negative curvature along its mode. DFT relaxations from its two sides gave the structures before and after it. Those could stop at 0.05 eV/Å, so either may be a shelf and no true minimum. The saddle's mode hardly changes the reacting Si–Cl distance, so it's mainly another motion, such as a turn, a slide or an approach to the slab.", "top_above_the_reactants_eV": {"covered": {"rev-vdW-DF2": 0.14, "r²SCAN+rVV10": 0.17, "optB88-vdW": 0.18, "RPBE": 0.39, "range": "0.25 eV, 114% of their mean size (0.04 eV without RPBE)"}, "clean": {"rev-vdW-DF2": 0.88, "r²SCAN+rVV10": 1.02, "optB88-vdW": 0.88, "RPBE": 1.16}}, "top_above_the_free_molecule_eV": {"covered": {"rev-vdW-DF2": -0.68, "r²SCAN+rVV10": -0.91, "optB88-vdW": -0.7, "RPBE": 0.67, "range": "1.58 eV, 214% of their mean size (0.23 eV without RPBE)", "signs": "differ, but only by RPBE's"}, "clean": {"rev-vdW-DF2": 0.45, "r²SCAN+rVV10": 0.51, "optB88-vdW": 0.33, "RPBE": 1.44}}, "rise_of_the_top_from_the_clean_face_eV": {"rev-vdW-DF2": -1.13, "r²SCAN+rVV10": -1.43, "optB88-vdW": -1.03, "RPBE": -0.77, "range": "0.66 eV, 61% of their mean size (0.40 eV without RPBE)", "signs": "agree"}, "rates": {"about": "By transition-state theory, at kT/h over the highest in free energy of the top and the two sides, with no tunnelling, diffusion or count of equivalent paths. Where two fragments meet, a constant is per site, and is to be multiplied by both coverages. The adsorbate's atoms vibrate harmonically on a rigid slab, with imaginary modes and those under 50 cm⁻¹ raised to that, which understates the entropy of what is loosely bound. They leave out the layer's own vibrations and the entropy of its arrangements. The products apart have no energy here, so no rise to them is counted.", "°C": [200, 300, 400], "forward": {"rev-vdW-DF2_zero_point_change_to_the_top_eV": -0.02, "rev-vdW-DF2_prefactor_over_the_top_at_300_°C_per_s": "2.7e+12", "log10_rate_constant_per_s": {"rev-vdW-DF2": [11.2, 11.4, 11.6], "r²SCAN+rVV10": [10.9, 11.2, 11.4], "optB88-vdW": [10.7, 11.0, 11.3], "RPBE": [8.5, 9.2, 9.7], "range": [2.7, 2.2, 1.9], "range_without_RPBE": [0.5, 0.4, 0.3]}}, "from_the_gas": {"about": "Of an ideal gas that is trapped at every collision, and then either leaves or takes this step, on 15 sites a nm².", "collisions_per_site_and_s_at_10_Pa": [6200.0, 5600.0, 5200.0], "log10_chance_per_collision": {"rev-vdW-DF2": [0.0, 0.0, 0.0], "r²SCAN+rVV10": [0.0, 0.0, 0.0], "optB88-vdW": [0.0, 0.0, 0.0], "RPBE": [-11.1, -9.6, -8.6], "range": [11.1, 9.6, 8.6], "range_without_RPBE": [0.0, 0.0, 0.0]}}}, "in_rev-vdW-DF2": {"apart": {"SiCl4*": "Cl to 1 Rh (×2)", "Cl*": "Cl to 3 Rh"}, "along_the_path": {"before": {"eV_against_the_top_on_the_structures_mesh": -0.08, "parting_Si2–Cl3_Å": 2.07, "bonded": "Cl to 1 Rh (×3)"}, "top": {"eV_against_the_top_on_the_structures_mesh": 0.0, "parting_Si2–Cl3_Å": 2.1, "bonded": "Cl to 1 Rh (×3)"}, "after": {"eV_against_the_top_on_the_structures_mesh": -2.13, "parting_Si2–Cl3_Å": 3.72, "bonded": "Si to 2 Rh; Cl to 3 Rh; Cl to 1 Rh (×2)"}}, "at_the_top": {"bonds_to_the_slab_Å": {"Cl3–Rh(l)": [2.48], "Cl4–Rh(l)": [2.46], "Cl5–Rh(l)": [2.34]}, "own_bonds_Å": {"Cl1–Si2": 2.06, "Si2–Cl3": 2.1, "Si2–Cl4": 2.1, "Si2–Cl5": 2.13}, "bader_charge_e": -0.12, "bader_charges_e": {"Cl1": -0.7, "Si2": 2.58, "Cl3": -0.67, "Cl4": -0.68, "Cl5": -0.64}, "work_function_eV": {"the_layer_alone": 5.11, "with_it": 4.84}, "wavenumbers_cm-1": "94i 31 40 56 71 87 119 136 164 204 234 275 468 485 501", "structure_Å": "Cl1 0.00 0.00 6.88; Si2 0.10 -0.18 4.83; Cl3 0.83 1.72 4.30; Cl4 -1.90 -0.53 4.32; Cl5 1.38 -1.88 4.69; Rh(l) 2.48 1.33 2.48; Rh(l) -3.09 0.60 2.49; Rh(l) 1.80 -2.50 2.48"}}, "notes": ["SiCl4* is bound differently on the clean face (no bond to the slab), so the two faces' values are of unlike states.", "SiCl4* is taken as it lands from the gas, with no full bond from its Si to the slab. A form with one may be much lower, and may be the one in which it lands on another face.", "In RPBE the reactant lies above the free molecule at this structure, so barriers and rates from that state mean little there."], "run_times": ["a search for a fragment's layers with the learned potential PET-MAD (132 atoms): 3,037 s on 16 vCPUs (AMD EPYC).", "anneals by molecular dynamics, and relaxations with a learned potential, and not DFT (128 atoms): 124 s on one shared H100.", "relaxations with a learned potential, and not DFT (128 atoms): 2 s on one shared H100.", "rev-vdW-DF2 relaxation of a slab in our DFT code, 4 runs (128 atoms): 249 to 654 s each on 16 vCPUs (AMD EPYC).", "rev-vdW-DF2 single point on a slab in our DFT code, with a search for lower electronic states, 4 runs (128 to 133 atoms): 83 to 653 s each on 16 vCPUs (AMD EPYC, Intel Xeon).", "a search for a fragment's poses with the learned potential PET-MAD (133 atoms): 1,013 s on 16 vCPUs (AMD EPYC).", "a search for a step's saddles with the learned potential PET-MAD (133 atoms): 1,794 s on 16 vCPUs (Intel Xeon).", "rev-vdW-DF2 search for a saddle and its ends in our DFT code, with the learned potential PET-MAD choosing the steps (133 atoms): 9,980 s on 16 vCPUs (Intel Xeon).", "r²SCAN+rVV10 single point on a slab in our DFT code, with a search for lower electronic states, 2 runs (128 to 133 atoms): 228 to 299 s each on 16 vCPUs (AMD EPYC, Intel Xeon).", "optB88-vdW single point on a slab in our DFT code, with a search for lower electronic states, 2 runs (128 to 133 atoms): 60 to 85 s each on 16 vCPUs (AMD EPYC, Intel Xeon).", "RPBE single point on a slab in our DFT code, with a search for lower electronic states, 2 runs (128 to 133 atoms): 65 to 193 s each on 16 vCPUs (Intel Xeon).", "rev-vdW-DF2 force constants of an adsorbate by finite differences in our DFT code (133 atoms): 3,032 s on 16 vCPUs (Intel Xeon)."]}